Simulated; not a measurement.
{"formula": "Cu6TaO8", "space_group": "F222", "property": "Bader charges", "method": {"name": "r²SCAN+U (U = 3 eV on Cu), with Bader's analysis of the density", "program": "our DFT code", "known_error": "In our tests on over 100 crystals, our DFT code's and VASP's mean charges of an element differed by 0.01 e in the median, and by about 0.3 e at most, in perchlorates, where our DFT code's match a calculation with all the electrons."}, "notes": ["Sites are numbered by element in the order of the structure's list, and are given only where an element's atoms differ by 0.05 e or more.", "A Bader charge is not an oxidation state: in a salt it's usually smaller, and in an alloy it also counts how the atoms share the space.", "Our own script averages the atoms' charges, and gives any maximum of the density on a bond between two like atoms of a non-metal or metalloid to those atoms.", "Electrons between the atoms, as in an electride, count as an atom's unless the density has a maximum there.", "The values leave out spin–orbit coupling.", "The remaining notes are on the crystal's structure and ground state.", "r²SCAN+U can choose the wrong magnetic order, or give one to a crystal that really has none."], "caution": "The crystal's structure or ground state is in some doubt; see the notes after the results.", "values": {"mean_charges_e": {"Cu": 1.04, "Ta": 3.05, "O": -1.16}, "charges_of_unlike_sites_e": {"Cu1": 1.0, "Cu2": 1.02, "Cu3": 1.11}, "mean_basin_volumes_Å3": {"Cu": 14.0, "Ta": 8.9, "O": 11.6}}, "structure": {"cell": {"a": 8.992, "b": 9.188, "c": 9.224}, "sites": [["Cu", "8e", 0.2799, 0, 0], ["Cu", "8f", 0, 0.2485, 0], ["Cu", "8g", 0, 0, 0.2244], ["Ta", "4c", 0.25, 0.25, 0.25], ["O", "16k", 0.0959, 0.119, 0.3651], ["O", "16k", 0.1315, 0.1151, 0.1008]], "relaxed_in": "r²SCAN+U (U = 3 eV on Cu)", "starting_structure": "a calculated one from the Alexandria database"}, "ground_state": {"method": "r²SCAN+U", "program": "our DFT code", "energy_above_hull_meV_per_atom": 136, "magnetic_order": "ferrimagnetic", "kind_of_order_is_decided_in_this_method": false}, "notes_on_the_results": {"notes": ["The basins leave out 2% of the cell, where the density is under 0.001 electrons per bohr³.", "The remaining notes are on the crystal's structure and ground state.", "The crystal's relaxation began in space group Fm-3m with 15 atoms in the primitive cell, and didn't keep that symmetry.", "The magnetic order is undecided, since the lowest states are too close to rank with confidence.", "The crystal comes out as a metal with its U, which suits insulators: a U favours moments, and an order of charges or orbitals that would open a gap can be missed."]}, "run_times": {"this_property": ["Our DFT code, r²SCAN+U single point with Bader charges (15 atoms, 8×8×8 k-mesh, spin-polarised): 85 s on 16 vCPUs (AMD EPYC)."]}}